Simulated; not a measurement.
{"formula": "CaAl2Ge2", "space_group": "P-3m1", "property": "plasma frequency and Fermi velocity", "method": {"name": "r²SCAN", "program": "The DFT code and BoltzTraP2 26.3.1", "known_error": "In our tests on 28 metals, its plasma frequencies missed the measured ones by 13% in the median and were mostly too high, most of all in the magnets Fe and FeSn, at 1.7 and 2.6 times the measured."}, "notes": ["BoltzTraP2 interpolated the bands from 1600 irreducible k-points. The sums over the Fermi surface are at 300 K, without spin–orbit coupling. The plasma frequency is Drude's, unscreened. All electrons are taken to have one mean free path λ, which isn't calculated. Correlations that make electrons heavier are left out."], "caution": "Some of these results are doubtful; see the notes after them.", "structure": {"cell": {"a": 4.169, "c": 7.149}, "sites": [["Ca", "1a", 0, 0, 0], ["Al", "2d", "1/3", "2/3", 0.3722], ["Ge", "2d", "1/3", "2/3", 0.7386]], "relaxed_in": "r²SCAN", "starting_structure": "a measured one from the Crystallography Open Database"}, "values": {"plasma_frequency_eV": 0.9, "rms_fermi_velocity_1e5_m_per_s": 3.48, "resistivity_times_mean_free_path_1e-16_ohm_m2": 226, "lowest_plasma_frequency_eV": 0.56, "highest_plasma_frequency_eV": 1.03, "resistivity_times_mean_free_path_along_best_axis_1e-16_ohm_m2": 179, "resistivity_times_mean_free_path_along_worst_axis_1e-16_ohm_m2": 485}, "ground_state": {"method": "r²SCAN", "program": "dft", "energy_above_hull_meV_per_atom": 0, "magnetic_order": "none"}, "notes_on_the_results": {"notes": ["The plasma frequency is 1.03 eV in the ab plane and 0.56 along c, with a root mean square of 0.90.", "The resistivity times λ is 179 × 10⁻¹⁶ Ω m² in the ab plane and 485 along c, with a harmonic mean of 226.", "In this method it has few carriers, whose number rests on a slight overlap of the bands, so these figures are only rough.", "The remaining notes are on the crystal's structure and ground state.", "The ground state's bands, in r²SCAN, touch or overlap only slightly, and that functional can close a real gap."]}, "run_times": {"this_property": ["r²SCAN single point with band energies, 5 runs (5 atoms, 450 k-points): from 8 s (bands at 94 k-points) to 14 s (bands at 320 k-points) on 4 vCPUs (Intel Xeon), summing to 58 s.", "r²SCAN single point with band energies, 2 runs (5 atoms, 450 k-points): 9 s (bands at 604 k-points) and 19 s (bands at 1,600 k-points) on 16 vCPUs.", "BoltzTraP2, band interpolation and Boltzmann transport, 4 runs (5 atoms, 4 bands): from 4 s (214 irreducible k-points) to 15 s (1,600 irreducible k-points) on 4 vCPUs (AMD EPYC), summing to 31 s.", "Together these used 13 vCPU-minutes."]}}